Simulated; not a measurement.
{"formula": "K2Bi2SeS3", "space_group": "P1", "property": "electric field gradients and quadrupole couplings", "method": {"name": "r²SCAN+rVV10", "program": "dft", "known_error": "In our tests on 74 crystals, 83 quadrupole couplings of various elements lay typically 10% from the measured ones, and within 25% four times in five, though small ones can be far off."}, "notes": ["The gradients are for atoms at rest. Vzz is the tensor's principal value of largest size. A coupling is the size of eQVzz/h, for the isotope's tabulated quadrupole moment Q (Stone, IAEA, INDC(NDS)-0833, 2021, and for Bi arXiv:2503.19488). A site's number counts its element's sites in the structure's order. The gradients are calculated with harder PAW data than usual, which can change the gradients at elements other than Bi by about a tenth.", "Spin–orbit coupling is left out, which can move the gradients at and beside Bi. In our tests it moved some heavy elements' by next to nothing, and Bi's in Bi₂Se₃ by over half.", "The remaining notes are on the crystal's structure and ground state.", "Without spin–orbit coupling, the gap in r²SCAN+rVV10 of a compound of Pb, Bi or Po can be far wider than the real one, as it is in PbTe and Bi₂Te₃.", "With spin–orbit coupling a gap in r²SCAN+rVV10 is usually too narrow, so it needn't be nearer the real one than the gap without."], "caution": "Some of these results are doubtful; see the notes after them.", "values": {"sites": {"K1": {"Vzz_1e21_V_per_m2": 1.73, "asymmetry": 0.12, "isotope": "39K", "quadrupole_coupling_size_MHz": 2.52, "highest_NQR_line_MHz": 1.26}, "K2": {"Vzz_1e21_V_per_m2": 1.18, "asymmetry": 0.37, "isotope": "39K", "quadrupole_coupling_size_MHz": 1.72, "highest_NQR_line_MHz": 0.879}, "Bi1": {"Vzz_1e21_V_per_m2": 29.3, "asymmetry": 0.87, "Vzz_axis": "towards a neighbouring S", "isotope": "209Bi", "quadrupole_coupling_size_MHz": 299, "highest_NQR_line_MHz": 46.7}, "Bi2": {"Vzz_1e21_V_per_m2": -28.3, "asymmetry": 0.99, "isotope": "209Bi", "quadrupole_coupling_size_MHz": 289, "highest_NQR_line_MHz": 44.1}, "Se": {"Vzz_1e21_V_per_m2": 24.7, "asymmetry": 0.93}, "S1": {"Vzz_1e21_V_per_m2": 10.7, "asymmetry": 0.87, "isotope": "33S", "quadrupole_coupling_size_MHz": 18.0, "highest_NQR_line_MHz": 10.1}, "S2": {"Vzz_1e21_V_per_m2": 11.4, "asymmetry": 0.77, "isotope": "33S", "quadrupole_coupling_size_MHz": 19.2, "highest_NQR_line_MHz": 10.5}, "S3": {"Vzz_1e21_V_per_m2": 11.0, "asymmetry": 0.9, "isotope": "33S", "quadrupole_coupling_size_MHz": 18.4, "highest_NQR_line_MHz": 10.4}}}, "structure": {"cell": {"a": 6.197, "b": 6.336, "c": 7.205, "alpha": 112.38, "beta": 111.41, "gamma": 91.6}, "sites": [["K", "1a", 0, 0, 0], ["K", "1a", 0.2658, 0.7408, 0.5107], ["Bi", "1a", 0.5369, 0.452, 0.9985], ["Bi", "1a", 0.7171, 0.2759, 0.4916], ["Se", "1a", 0.9629, 0.4887, 0.9726], ["S", "1a", 0.3214, 0.2494, 0.5295], ["S", "1a", 0.51, 0.0611, 0.0226], ["S", "1a", 0.7448, 0.6676, 0.4662]], "relaxed_in": "r²SCAN+rVV10", "starting_structure": "a calculated one from the Open Quantum Materials Database"}, "ground_state": {"method": "r²SCAN+rVV10", "program": "dft", "energy_above_hull_meV_per_atom": 57, "magnetic_order": "none"}, "notes_on_the_results": {"notes": ["By Löwdin's projections, Bi1's p orbital along the axis of Vzz holds 0.72 electrons, and the two across it 0.78 each on average; Bi2's p orbital along the axis of Vzz holds 0.83 electrons, and the two across it 0.73 each on average. These counts move charge from anions to cations, so they compare only between sites with like neighbours, and to about 0.03 electron. In our tests an imbalance of under 0.2 electron followed the gradient poorly.", "Where the asymmetry is near 1, Vzz's sign and axis say little."]}, "run_times": {"this_property": ["r²SCAN+rVV10 single point with electric field gradients (8 atoms, 180 k-points, 800 eV cutoff): 57 s on 16 vCPUs (Intel Xeon).", "r²SCAN+rVV10 single point (8 atoms, 180 k-points): 27 s on 16 vCPUs (Intel Xeon).", "Together these used 22 vCPU-minutes."]}}